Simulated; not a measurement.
{"material": "amorphous Al₂Sn₂O₇ on AlGaAs₂", "family": "amorphous insulators on silicon, germanium and other cubic channels", "design": {"channel": "AlGaAs2", "host": "Sn", "guest": "Al", "share": 0.5, "nitrogen": 0}, "what": "one periodic stack of amorphous Al₂Sn₂O₇ and AlGaAs₂(001), with two interfaces", "formula": "Al50Ga24Sn26As40O103", "method": "A stack is periodic, with two abrupt interfaces on AlGaAs₂(001), and has no native oxide, interlayer, hydrogen or fixed charge. Both of the channel's faces end in Al and Ga. The insulator has just enough extra anions to take the electrons of the faces' cut bonds. The channel is an unstrained, ordered cell of eight atoms, and not a random alloy. The insulator was melted and quenched between the faces by the learned potential PET-MAD, with every mass set to 25 u, under restraints that keep the channel whole, its back bonds free of anions, the anions apart and the film unpolarised. Then r²SCAN relaxed it for up to about eight steps at one k-point, with the channel's inner planes held, and lined up the two sides by the potentials at their atoms. The insulator's edges are medians over 6 cells of the glass alone, which PET-MAD quenched and r²SCAN relaxed. They are from PBE0 with 1/ε∞ of exact exchange, in one snapshot of PET-MAD's zero-point and 300 K vibrations. The channel's edges are HSE06's at r²SCAN's lattice, with the valence edge raised as spin–orbit coupling raises r²SCAN's. The code is our DFT code, but for the channel's lattice and spin–orbit shift and the glass's ε∞, which are VASP's.", "check_against_measurements": {"summary": "This method failed its check, against internal photoemission from one group on 12 channels and photoemission from seven groups on silicon. Between channels, a change in the insulator's conduction edge over the channel's valence edge was 0.68 eV off (root mean square), where 0.5 was allowed and predicting no change gives 0.70. A change of insulator was 0.69 eV off for electrons, against 0.64, and 0.87 for holes, against 0.92. Without silica, both were about twice as far off as predicting no change. Against internal photoemission, the conduction edges of insulators other than silica lay 0.5 eV too low on silicon, on average, and 0.5 eV too high on germanium. Barriers for holes were 0.7 eV too high on average, and Al₂O₃'s and HfO₂'s on silicon 0.9 to 2.3 eV too high. Nine of the alloy channels weren't compared, SiGe among them. The channel's gap, which the barrier for electrons subtracts, is unchecked, as are the density, the permittivity and the bonds.", "properties": {}}, "caveats": ["The potential feels no long-range field, and it sets where the ions near the interface end up, and so the interface's dipole. Melting eight pairs again in r²SCAN moved their mean barriers by up to 0.7 eV, and the standard errors leave that out.", "A stack has a gap if r²SCAN gives it over 0.3 eV at its one k-point. The others are averaged in, and the mean is unsound if they are the majority.", "By our own rule, a cell is partly crystallised if its cations' strongest Bragg peak is over half a perfect crystal's. Glassy ones have 0.15 to 0.4 of it, and some lie between.", "The hybrid's gaps of these glasses can miss those of real films by about 2 eV either way. Silica's is 9.9 eV against a measured 8.9 (Afanas'ev and Stesmans, 2000)."], "this_stack": {"electron_barrier_ev": null, "hole_barrier_ev": null, "r2scan_gap_at_one_k_point_ev": 0.081}, "mean_of_all_stacks": {"electron_barrier_ev": null, "hole_barrier_ev": null, "percent_with_a_gap": 0.0}, "partly_crystallised": false, "strongest_bragg_peak_of_the_cations": 0.189, "mean_atom_of_the_channel_faces": {"bonds_to_insulator_anions": 2.188, "bonds_to_insulator_cations": 0.125, "bonds_along_the_face": 0.0, "share_with_under_four_bonds": 0.062}, "largest_force_left_ev_angstrom": 0.057, "quench_ps": 13.8, "structure_from_learned_potential": {"lattice_angstrom": [[11.347, 0.0, 0.0], [0.0, 11.347, 0.0], [0.0, 0.0, 31.92]], "sites_fractional": [["Al", 0.9993, 0.9724, 0.4462], ["Ga", 0.2744, 0.2924, 0.4423], ["Al", 0.996, 0.5093, 0.4553], ["Ga", 0.2743, 0.7752, 0.4406], ["Al", 0.4771, 0.019, 0.4517], ["Ga", 0.7371, 0.2263, 0.4411], ["Al", 0.5113, 0.4807, 0.4607], ["Ga", 0.7869, 0.7975, 0.4338], ["As", 0.1233, 0.3979, 0.4019], ["As", 0.3692, 0.1353, 0.3988], ["As", 0.127, 0.873, 0.3956], ["As", 0.3844, 0.618, 0.4048], ["As", 0.6301, 0.383, 0.4016], ["As", 0.8878, 0.121, 0.4027], ["As", 0.6141, 0.89, 0.4036], ["As", 0.8833, 0.6302, 0.4009], ["Al", 0.006, 0.2577, 0.3583], ["Ga", 0.2509, 0.0051, 0.3555], ["Al", 0.0021, 0.7496, 0.3543], ["Ga", 0.2539, 0.5113, 0.357], ["Al", 0.5041, 0.2557, 0.3573], ["Ga", 0.75, 0.0033, 0.3572], ["Al", 0.501, 0.7485, 0.3588], ["Ga", 0.7535, 0.5047, 0.3575], ["As", 0.1246, 0.125, 0.3111], ["As", 0.3754, 0.375, 0.3111], ["As", 0.1246, 0.625, 0.3111], ["As", 0.3754, 0.875, 0.3111], ["As", 0.6246, 0.125, 0.3111], ["As", 0.8754, 0.375, 0.3111], ["As", 0.6246, 0.625, 0.3111], ["As", 0.8754, 0.875, 0.3111], ["Al", 0.0, 0.0, 0.2666], ["Ga", 0.25, 0.25, 0.2666], ["Al", 0.0, 0.5, 0.2666], ["Ga", 0.25, 0.75, 0.2666], ["Al", 0.5, 0.0, 0.2666], ["Ga", 0.75, 0.25, 0.2666], ["Al", 0.5, 0.5, 0.2666], ["Ga", 0.75, 0.75, 0.2666], ["As", 0.1246, 0.375, 0.2222], ["As", 0.3754, 0.125, 0.2222], ["As", 0.1246, 0.875, 0.2222], ["As", 0.3754, 0.625, 0.2222], ["As", 0.6246, 0.375, 0.2222], ["As", 0.8754, 0.125, 0.2222], ["As", 0.6246, 0.875, 0.2222], ["As", 0.8754, 0.625, 0.2222], ["Al", 0.0, 0.25, 0.1777], ["Ga", 0.25, 0.0, 0.1777], ["Al", 0.0, 0.75, 0.1777], ["Ga", 0.25, 0.5, 0.1777], ["Al", 0.5, 0.25, 0.1777], ["Ga", 0.75, 0.0, 0.1777], ["Al", 0.5, 0.75, 0.1777], ["Ga", 0.75, 0.5, 0.1777], ["As", 0.1246, 0.125, 0.1333], ["As", 0.3754, 0.375, 0.1333], ["As", 0.1246, 0.625, 0.1333], ["As", 0.3754, 0.875, 0.1333], ["As", 0.6246, 0.125, 0.1333], ["As", 0.8754, 0.375, 0.1333], ["As", 0.6246, 0.625, 0.1333], ["As", 0.8754, 0.875, 0.1333], ["Al", 0.0027, 0.9987, 0.086], ["Ga", 0.248, 0.2522, 0.0889], ["Al", 0.003, 0.4975, 0.0872], ["Ga", 0.2501, 0.75, 0.0853], ["Al", 0.4979, 0.0018, 0.0883], ["Ga", 0.7509, 0.25, 0.088], ["Al", 0.4965, 0.5032, 0.0885], ["Ga", 0.7592, 0.7426, 0.0899], ["As", 0.1184, 0.3627, 0.0442], ["As", 0.3725, 0.1286, 0.0434], ["As", 0.1238, 0.8699, 0.0384], ["As", 0.3746, 0.6224, 0.0412], ["As", 0.6239, 0.3794, 0.0442], ["As", 0.8819, 0.1354, 0.0445], ["As", 0.6304, 0.8719, 0.0504], ["As", 0.8912, 0.634, 0.0439], ["Al", 0.9995, 0.2405, 0.9853], ["Ga", 0.2326, 0.0213, 0.9964], ["Al", 0.9848, 0.7832, 0.9799], ["Ga", 0.2407, 0.484, 0.9994], ["Al", 0.4663, 0.2866, 0.0028], ["Ga", 0.757, 0.9952, 0.0075], ["Al", 0.5336, 0.7334, 0.0039], ["Ga", 0.7467, 0.5192, 0.0043], ["O", 0.0944, 0.7083, 0.869], ["O", 0.0425, 0.5905, 0.4962], ["O", 0.8184, 0.6854, 0.8693], ["Al", 0.7706, 0.4753, 0.7986], ["O", 0.0887, 0.0718, 0.795], ["O", 0.7639, 0.7473, 0.7288], ["Sn", 0.3077, 0.1862, 0.5917], ["Sn", 0.7384, 0.6592, 0.9257], ["Al", 0.8731, 0.1875, 0.8882], ["Al", 0.7192, 0.2119, 0.7775], ["Al", 0.6317, 0.6818, 0.7523], ["O", 0.5537, 0.6236, 0.4721], ["O", 0.6668, 0.8115, 0.9028], ["O", 0.9075, 0.2549, 0.6052], ["O", 0.8201, 0.3322, 0.787], ["Sn", 0.5281, 0.2408, 0.5047], ["O", 0.4227, 0.9056, 0.6996], ["O", 0.0119, 0.7244, 0.7552], ["O", 0.9241, 0.9542, 0.734], ["Al", 0.5044, 0.9446, 0.5387], ["O", 0.5953, 0.8543, 0.5104], ["O", 0.2044, 0.4784, 0.8487], ["O", 0.3863, 0.6422, 0.8329], ["O", 0.1874, 0.6528, 0.5733], ["Al", 0.7196, 0.7969, 0.8445], ["O", 0.9686, 0.1841, 0.7346], ["Al", 0.2997, 0.531, 0.8051], ["O", 0.0751, 0.3686, 0.7964], ["Sn", 0.047, 0.241, 0.6493], ["Sn", 0.0243, 0.5228, 0.7502], ["O", 0.1993, 0.7664, 0.4941], ["O", 0.6218, 0.7319, 0.8082], ["Al", 0.563, 0.2474, 0.6135], ["O", 0.0704, 0.8617, 0.9367], ["O", 0.148, 0.5504, 0.9537], ["O", 0.3213, 0.0463, 0.6278], ["Sn", 0.183, 0.7618, 0.7462], ["O", 0.47, 0.7088, 0.7544], ["O", 0.7252, 0.099, 0.7398], ["O", 0.0879, 0.8675, 0.5514], ["O", 0.7607, 0.6132, 0.5208], ["O", 0.8138, 0.4539, 0.5712], ["Sn", 0.32, 0.0854, 0.8959], ["O", 0.6839, 0.0597, 0.9644], ["O", 0.5874, 0.6601, 0.6896], ["Al", 0.6118, 0.1452, 0.9303], ["O", 0.011, 0.0783, 0.6691], ["Al", 0.0657, 0.4, 0.8508], ["O", 0.6515, 0.6485, 0.9837], ["O", 0.928, 0.6697, 0.9482], ["O", 0.9146, 0.1765, 0.9418], ["Al", 0.8133, 0.6166, 0.5777], ["O", 0.6276, 0.296, 0.7387], ["O", 0.2761, 0.0591, 0.7563], ["Al", 0.2335, 0.0041, 0.8092], ["O", 0.8795, 0.4135, 0.4659], ["O", 0.9556, 0.3793, 0.6704], ["Sn", 0.231, 0.933, 0.5141], ["O", 0.5681, 0.6178, 0.8995], ["O", 0.3712, 0.4969, 0.906], ["Sn", 0.1097, 0.0565, 0.7257], ["Sn", 0.5324, 0.0301, 0.8342], ["Al", 0.0902, 0.6948, 0.5321], ["O", 0.9951, 0.5032, 0.8859], ["O", 0.1922, 0.5924, 0.7738], ["O", 0.8823, 0.9063, 0.9787], ["O", 0.2919, 0.9852, 0.9448], ["O", 0.9734, 0.1823, 0.5183], ["O", 0.8888, 0.8819, 0.4646], ["Sn", 0.6006, 0.6891, 0.5274], ["O", 0.2949, 0.7489, 0.9068], ["O", 0.1971, 0.2767, 0.4903], ["O", 0.6526, 0.3473, 0.6422], ["Al", 0.3981, 0.3445, 0.9238], ["O", 0.2784, 0.8443, 0.7935], ["O", 0.6923, 0.958, 0.8426], ["Al", 0.1683, 0.8364, 0.8932], ["O", 0.8519, 0.8597, 0.6387], ["Sn", 0.9804, 0.2213, 0.7951], ["Sn", 0.2233, 0.5888, 0.8983], ["Sn", 0.3587, 0.2634, 0.6948], ["O", 0.6945, 0.7182, 0.5886], ["O", 0.8151, 0.5843, 0.6367], ["Al", 0.536, 0.4181, 0.7524], ["Al", 0.8867, 0.8182, 0.7546], ["Sn", 0.7664, 0.4368, 0.5104], ["O", 0.4711, 0.1412, 0.7188], ["O", 0.5913, 0.414, 0.5062], ["O", 0.9823, 0.2688, 0.8611], ["Al", 0.9658, 0.5121, 0.9427], ["O", 0.5035, 0.3439, 0.8805], ["O", 0.4374, 0.4461, 0.799], ["Sn", 0.7169, 0.0189, 0.6219], ["O", 0.9454, 0.6986, 0.5663], ["Al", 0.4137, 0.0089, 0.7404], ["Sn", 0.4231, 0.7247, 0.6934], ["Sn", 0.9784, 0.0119, 0.9403], ["Sn", 0.3413, 0.716, 0.5792], ["O", 0.6559, 0.5254, 0.7624], ["Al", 0.1194, 0.1636, 0.5099], ["O", 0.836, 0.1312, 0.8136], ["O", 0.3615, 0.3836, 0.9798], ["O", 0.8563, 0.8452, 0.8107], ["O", 0.5659, 0.1176, 0.6494], ["O", 0.4174, 0.3501, 0.4672], ["O", 0.635, 0.8944, 0.6588], ["Sn", 0.4832, 0.7795, 0.9069], ["O", 0.3539, 0.9129, 0.463], ["O", 0.1112, 0.028, 0.4791], ["O", 0.2619, 0.6756, 0.6988], ["O", 0.4632, 0.0662, 0.5071], ["O", 0.7411, 0.2497, 0.505], ["O", 0.1622, 0.2704, 0.604], ["O", 0.9062, 0.555, 0.8081], ["O", 0.5084, 0.0774, 0.8956], ["Sn", 0.5008, 0.5116, 0.8563], ["O", 0.5153, 0.2495, 0.953], ["O", 0.2243, 0.0928, 0.5447], ["O", 0.6723, 0.4415, 0.8413], ["O", 0.4589, 0.8653, 0.8543], ["Al", 0.4422, 0.7863, 0.8037], ["O", 0.4657, 0.6188, 0.5575], ["O", 0.5621, 0.9708, 0.5877], ["Sn", 0.8413, 0.1786, 0.5542], ["O", 0.0957, 0.108, 0.9773], ["O", 0.6849, 0.1714, 0.5833], ["O", 0.4667, 0.2435, 0.5645], ["O", 0.4698, 0.8131, 0.9652], ["O", 0.1923, 0.9685, 0.8661], ["O", 0.8422, 0.004, 0.574], ["O", 0.3568, 0.0858, 0.8337], ["Sn", 0.4643, 0.9574, 0.6408], ["Al", 0.8667, 0.0789, 0.7098], ["O", 0.4158, 0.4102, 0.7182], ["Al", 0.9576, 0.6331, 0.8543], ["O", 0.9852, 0.3837, 0.9698], ["O", 0.3648, 0.8767, 0.5521], ["O", 0.2839, 0.2478, 0.9097], ["O", 0.4958, 0.9436, 0.7809], ["O", 0.4128, 0.7799, 0.6315], ["Al", 0.6325, 0.2959, 0.8576], ["Al", 0.8418, 0.9881, 0.832], ["O", 0.7762, 0.126, 0.6676], ["O", 0.7935, 0.4987, 0.9467], ["O", 0.5939, 0.1468, 0.4545], ["O", 0.9094, 0.0297, 0.8813], ["Al", 0.6315, 0.1688, 0.7008], ["O", 0.6062, 0.1929, 0.8172], ["O", 0.1586, 0.8984, 0.7095], ["Sn", 0.9458, 0.8637, 0.5866], ["Sn", 0.8168, 0.397, 0.6332], ["Sn", 0.7225, 0.734, 0.6561], ["O", 0.7192, 0.2182, 0.894], ["O", 0.1897, 0.2179, 0.6957], ["O", 0.409, 0.2819, 0.6356]]}, "structure_after_r2scan": {"lattice_angstrom": [[11.347, 0.0, 0.0], [0.0, 11.347, 0.0], [0.0, 0.0, 31.92]], "sites_fractional": [["Al", 0.9977, 0.9668, 0.4466], ["Ga", 0.2726, 0.286, 0.4437], ["Al", 0.9917, 0.502, 0.4543], ["Ga", 0.2727, 0.7689, 0.4403], ["Al", 0.4776, 0.0108, 0.451], ["Ga", 0.7375, 0.2174, 0.4409], ["Al", 0.5129, 0.4674, 0.4617], ["Ga", 0.7821, 0.7927, 0.4358], ["As", 0.1238, 0.3929, 0.4022], ["As", 0.3654, 0.1311, 0.3995], ["As", 0.1262, 0.8683, 0.3955], ["As", 0.3822, 0.6146, 0.4044], ["As", 0.6308, 0.3758, 0.4016], ["As", 0.8883, 0.1159, 0.4022], ["As", 0.6138, 0.8854, 0.4034], ["As", 0.8784, 0.6268, 0.4018], ["Al", 0.0056, 0.2553, 0.3583], ["Ga", 0.2487, 0.0017, 0.3556], ["Al", 0.9988, 0.7458, 0.3547], ["Ga", 0.2524, 0.5068, 0.3567], ["Al", 0.5009, 0.2512, 0.3576], ["Ga", 0.749, 0.0004, 0.3571], ["Al", 0.4997, 0.7461, 0.3587], ["Ga", 0.7515, 0.5025, 0.3575], ["As", 0.1246, 0.125, 0.3111], ["As", 0.3754, 0.375, 0.3111], ["As", 0.1246, 0.625, 0.3111], ["As", 0.3754, 0.875, 0.3111], ["As", 0.6246, 0.125, 0.3111], ["As", 0.8754, 0.375, 0.3111], ["As", 0.6246, 0.625, 0.3111], ["As", 0.8754, 0.875, 0.3111], ["Al", 0.0, 0.0, 0.2666], ["Ga", 0.25, 0.25, 0.2666], ["Al", 0.0, 0.5, 0.2666], ["Ga", 0.25, 0.75, 0.2666], ["Al", 0.5, 0.0, 0.2666], ["Ga", 0.75, 0.25, 0.2666], ["Al", 0.5, 0.5, 0.2666], ["Ga", 0.75, 0.75, 0.2666], ["As", 0.1246, 0.375, 0.2222], ["As", 0.3754, 0.125, 0.2222], ["As", 0.1246, 0.875, 0.2222], ["As", 0.3754, 0.625, 0.2222], ["As", 0.6246, 0.375, 0.2222], ["As", 0.8754, 0.125, 0.2222], ["As", 0.6246, 0.875, 0.2222], ["As", 0.8754, 0.625, 0.2222], ["Al", 0.0, 0.25, 0.1777], ["Ga", 0.25, 0.0, 0.1777], ["Al", 0.0, 0.75, 0.1777], ["Ga", 0.25, 0.5, 0.1777], ["Al", 0.5, 0.25, 0.1777], ["Ga", 0.75, 0.0, 0.1777], ["Al", 0.5, 0.75, 0.1777], ["Ga", 0.75, 0.5, 0.1777], ["As", 0.1246, 0.125, 0.1333], ["As", 0.3754, 0.375, 0.1333], ["As", 0.1246, 0.625, 0.1333], ["As", 0.3754, 0.875, 0.1333], ["As", 0.6246, 0.125, 0.1333], ["As", 0.8754, 0.375, 0.1333], ["As", 0.6246, 0.625, 0.1333], ["As", 0.8754, 0.875, 0.1333], ["Al", 0.0044, 0.9955, 0.086], ["Ga", 0.2509, 0.2475, 0.0893], ["Al", 0.0037, 0.4962, 0.0872], ["Ga", 0.2509, 0.748, 0.0856], ["Al", 0.4992, 0.9999, 0.0884], ["Ga", 0.7516, 0.2484, 0.0885], ["Al", 0.498, 0.5002, 0.0879], ["Ga", 0.7592, 0.7421, 0.0901], ["As", 0.1174, 0.3568, 0.0441], ["As", 0.3713, 0.1229, 0.0427], ["As", 0.122, 0.8632, 0.0378], ["As", 0.3725, 0.6173, 0.0406], ["As", 0.6226, 0.3726, 0.0434], ["As", 0.8801, 0.1302, 0.0444], ["As", 0.6282, 0.8671, 0.0496], ["As", 0.8895, 0.6308, 0.0426], ["Al", 0.9969, 0.2291, 0.9855], ["Ga", 0.2314, 0.0132, 0.9965], ["Al", 0.979, 0.7708, 0.98], ["Ga", 0.2403, 0.4767, 0.9988], ["Al", 0.4646, 0.2795, 0.0021], ["Ga", 0.7563, 0.9873, 0.0071], ["Al", 0.5319, 0.7271, 0.0035], ["Ga", 0.7448, 0.5115, 0.0044], ["O", 0.0882, 0.694, 0.8676], ["O", 0.0382, 0.5796, 0.4959], ["O", 0.8122, 0.6673, 0.8681], ["Al", 0.7669, 0.4571, 0.7979], ["O", 0.0853, 0.055, 0.794], ["O", 0.7611, 0.7297, 0.7287], ["Sn", 0.3076, 0.1709, 0.5916], ["Sn", 0.7348, 0.6462, 0.9254], ["Al", 0.8679, 0.1741, 0.8895], ["Al", 0.7147, 0.1931, 0.7767], ["Al", 0.6285, 0.6644, 0.7519], ["O", 0.5538, 0.61, 0.4729], ["O", 0.6624, 0.7961, 0.9015], ["O", 0.9064, 0.2382, 0.6051], ["O", 0.8152, 0.3143, 0.7854], ["Sn", 0.5301, 0.2285, 0.5048], ["O", 0.4209, 0.8886, 0.6985], ["O", 0.0086, 0.7062, 0.7546], ["O", 0.921, 0.9354, 0.7332], ["Al", 0.5066, 0.9275, 0.5374], ["O", 0.6017, 0.8373, 0.5108], ["O", 0.1976, 0.464, 0.8472], ["O", 0.383, 0.6257, 0.831], ["O", 0.1883, 0.635, 0.5716], ["Al", 0.7147, 0.7802, 0.844], ["O", 0.9646, 0.1651, 0.7335], ["Al", 0.2957, 0.5137, 0.8044], ["O", 0.0712, 0.3497, 0.7956], ["Sn", 0.045, 0.2226, 0.6494], ["Sn", 0.0202, 0.5054, 0.7504], ["O", 0.1954, 0.7565, 0.4933], ["O", 0.6177, 0.7152, 0.8074], ["Al", 0.562, 0.2309, 0.613], ["O", 0.0664, 0.8483, 0.936], ["O", 0.1431, 0.5373, 0.9526], ["O", 0.3212, 0.0271, 0.6256], ["Sn", 0.1799, 0.7427, 0.7454], ["O", 0.4675, 0.6929, 0.7533], ["O", 0.7197, 0.0809, 0.7386], ["O", 0.0912, 0.8546, 0.5532], ["O", 0.7631, 0.5978, 0.5212], ["O", 0.8181, 0.4389, 0.5712], ["Sn", 0.3153, 0.0717, 0.895], ["O", 0.6817, 0.0474, 0.9634], ["O", 0.5854, 0.6434, 0.6887], ["Al", 0.6061, 0.1315, 0.93], ["O", 0.0105, 0.0588, 0.668], ["Al", 0.0595, 0.3841, 0.85], ["O", 0.6501, 0.6413, 0.9832], ["O", 0.9241, 0.6588, 0.9467], ["O", 0.9119, 0.1644, 0.9421], ["Al", 0.8164, 0.6015, 0.5779], ["O", 0.6225, 0.2781, 0.7376], ["O", 0.2713, 0.0398, 0.7551], ["Al", 0.2298, 0.9861, 0.8086], ["O", 0.8784, 0.4013, 0.4647], ["O", 0.9552, 0.3619, 0.6705], ["Sn", 0.2313, 0.9208, 0.5139], ["O", 0.5637, 0.6022, 0.8987], ["O", 0.3649, 0.4817, 0.9041], ["Sn", 0.1045, 0.0363, 0.7253], ["Sn", 0.5278, 0.0132, 0.8338], ["Al", 0.0892, 0.6822, 0.5316], ["O", 0.9916, 0.488, 0.8856], ["O", 0.1896, 0.5722, 0.7716], ["O", 0.8805, 0.8972, 0.9784], ["O", 0.288, 0.9748, 0.9443], ["O", 0.9712, 0.158, 0.5181], ["O", 0.8867, 0.8775, 0.465], ["Sn", 0.6032, 0.6727, 0.5283], ["O", 0.2899, 0.7333, 0.9053], ["O", 0.1894, 0.2695, 0.4904], ["O", 0.6531, 0.3305, 0.641], ["Al", 0.3926, 0.3302, 0.923], ["O", 0.2744, 0.8264, 0.7921], ["O", 0.6877, 0.941, 0.8414], ["Al", 0.1626, 0.8211, 0.8925], ["O", 0.8546, 0.8389, 0.6404], ["Sn", 0.9754, 0.2035, 0.7943], ["Sn", 0.2167, 0.5738, 0.8973], ["Sn", 0.3545, 0.2474, 0.6949], ["O", 0.6947, 0.6993, 0.5892], ["O", 0.8161, 0.5669, 0.6369], ["Al", 0.5317, 0.4005, 0.7521], ["Al", 0.8834, 0.8006, 0.7549], ["Sn", 0.7691, 0.4221, 0.5104], ["O", 0.4661, 0.1233, 0.7176], ["O", 0.5938, 0.4008, 0.5068], ["O", 0.9742, 0.2539, 0.8601], ["Al", 0.9622, 0.5003, 0.9427], ["O", 0.4985, 0.3287, 0.8795], ["O", 0.433, 0.4284, 0.7983], ["Sn", 0.7142, 0.0019, 0.6211], ["O", 0.9471, 0.6862, 0.567], ["Al", 0.4097, 0.9911, 0.7396], ["Sn", 0.4212, 0.7076, 0.6925], ["Sn", 0.9787, 0.0005, 0.9407], ["Sn", 0.3412, 0.6986, 0.5779], ["O", 0.6523, 0.5075, 0.7615], ["Al", 0.119, 0.1512, 0.5098], ["O", 0.8317, 0.111, 0.8106], ["O", 0.3582, 0.3739, 0.9784], ["O", 0.8536, 0.8294, 0.8107], ["O", 0.5641, 0.1003, 0.6486], ["O", 0.4169, 0.34, 0.4687], ["O", 0.6351, 0.8766, 0.6579], ["Sn", 0.4787, 0.7641, 0.9064], ["O", 0.3542, 0.9047, 0.4628], ["O", 0.1142, 0.017, 0.4787], ["O", 0.2599, 0.6594, 0.6976], ["O", 0.4697, 0.0518, 0.5069], ["O", 0.7422, 0.2356, 0.5055], ["O", 0.1594, 0.2501, 0.6039], ["O", 0.9031, 0.5361, 0.8078], ["O", 0.5039, 0.0634, 0.8947], ["Sn", 0.4963, 0.4957, 0.8559], ["O", 0.5094, 0.2364, 0.9521], ["O", 0.2284, 0.0818, 0.5433], ["O", 0.6676, 0.4242, 0.8399], ["O", 0.4551, 0.8483, 0.8532], ["Al", 0.4392, 0.7693, 0.803], ["O", 0.4676, 0.6015, 0.558], ["O", 0.5615, 0.9521, 0.587], ["Sn", 0.8401, 0.1607, 0.5544], ["O", 0.0945, 0.0993, 0.9768], ["O", 0.6827, 0.1531, 0.5824], ["O", 0.4667, 0.2296, 0.5644], ["O", 0.4662, 0.8033, 0.964], ["O", 0.188, 0.9522, 0.8648], ["O", 0.8436, 0.9861, 0.5753], ["O", 0.3524, 0.0693, 0.8325], ["Sn", 0.4632, 0.9389, 0.6399], ["Al", 0.8617, 0.06, 0.7096], ["O", 0.4117, 0.3945, 0.7175], ["Al", 0.9523, 0.6172, 0.8541], ["O", 0.9817, 0.3719, 0.9699], ["O", 0.3667, 0.8588, 0.5504], ["O", 0.2783, 0.2348, 0.9072], ["O", 0.4915, 0.9268, 0.7802], ["O", 0.4104, 0.7624, 0.6306], ["Al", 0.6269, 0.2795, 0.8567], ["Al", 0.8376, 0.9723, 0.8325], ["O", 0.7745, 0.107, 0.6668], ["O", 0.7902, 0.4865, 0.9464], ["O", 0.5937, 0.1389, 0.4536], ["O", 0.9045, 0.0172, 0.8814], ["Al", 0.6269, 0.1514, 0.7], ["O", 0.6017, 0.1761, 0.8162], ["O", 0.1537, 0.8785, 0.7084], ["Sn", 0.9515, 0.8492, 0.5894], ["Sn", 0.8172, 0.3815, 0.6329], ["Sn", 0.7224, 0.7162, 0.6563], ["O", 0.7137, 0.203, 0.8932], ["O", 0.1865, 0.2015, 0.6952], ["O", 0.4075, 0.2644, 0.6359]]}, "definitions": "The barrier for holes is the channel's valence edge less the insulator's, and that for electrons is the insulator's conduction edge less the channel's. By our own rule, the glass's valence edge passes over one filled level for every 20 anions, which in oxides usually puts it 0.2 to 0.7 eV under the highest, and with nitrogen can put it further. Its conduction edge passes over up to as many empty levels that are spread over fewer than ten atoms.", "notes_on_the_results": {"why_null": "Most of this design's stacks have no gap, so charge can cross their interfaces and pin the line-up. The mean barriers are left null, as are those of each stack with no gap."}, "run_times": ["r²SCAN and HSE06 on the channel's crystal in our DFT code (8 atoms): 41 s on 16 vCPUs (AMD EPYC).", "melt, quench and vibrations of the glass with PET-MAD, 6 runs (121 atoms): 2,527 to 3,013 s each on 4 vCPUs (AMD EPYC).", "r²SCAN relaxation of the glass in our DFT code, 6 runs (121 atoms): 102 to 208 s each on 16 vCPUs (AMD EPYC, Intel Xeon).", "levels of the glass in our DFT code, once with HSE06 and twice with dielectric-dependent PBE0, 6 runs (121 atoms): 276 to 430 s each on 16 vCPUs (AMD EPYC, Intel Xeon).", "melt and quench of the insulator on the channel with PET-MAD, 10 runs (243 atoms): 783 to 2,420 s each on 16 vCPUs (AMD EPYC, Intel Xeon).", "r²SCAN relaxation of the stack in our DFT code, 10 runs (243 atoms): 183 to 547 s each on 16 vCPUs (AMD EPYC, Intel Xeon)."]}